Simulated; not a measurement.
{"formula": "IrTaO4", "space_group": "I4_1md", "property": "band gap", "method": {"name": "HSE06, without phonons or spin–orbit coupling, but for the values that name the coupling", "program": "dft", "known_error": "We have no test on such crystals, and in our tests on nine compounds of Pd, Pt or Ir without moments, none an oxide, fluoride or chloride, HSE06 missed the measured gap by 0.3 eV on average, either way."}, "notes": ["If this gap lies between the filled and the empty d levels of Ir, excitations within that shell can absorb light far below it.", "HSE06's band edges were sought on its k-mesh, at points where the ground state's bands lie at or near their edges, and where its own levels pointed to a narrower gap. So a place that symmetry doesn't fix is usually taken from those bands, and is only rough.", "The change that spin–orbit coupling makes to the gap is from HSE06 made self-consistent with it.", "Coordinates of k are in the reciprocal axes of the conventional cell."], "structure": {"cell": {"a": 6.756, "c": 5.97}, "sites": [["Ir", "4a", 0, 0, 0], ["Ta", "4a", 0, 0, 0.4809], ["O", "8b", 0, 0.1978, 0.7387], ["O", "8b", 0, 0.2054, 0.2591]], "relaxed_in": "r²SCAN", "starting_structure": "a calculated one from the Alexandria database"}, "values": {"band_gap_eV": 2.52, "gap_type": "direct", "valence_top_at": "near k = (0, 0, 0.67)", "conduction_bottom_at": "near k = (0, 0, 0.67)", "least_direct_gap_eV": 2.52, "band_gap_with_spin_orbit_eV": 2.35, "least_direct_gap_with_spin_orbit_eV": 2.35}, "ground_state": {"method": "r²SCAN", "program": "dft", "energy_above_hull_meV_per_atom": 95, "band_gap_eV": 1.4, "band_gap_with_spin_orbit_eV": 1.25, "magnetic_order": "none"}, "run_times": {"this_property": ["HSE06 single point with band energies, 2 runs (12 atoms): 15 s (3×3×3 k-mesh, bands at 2 k-points) and 38 s (5×5×5 k-mesh, bands at 6 k-points) on 16 vCPUs (AMD EPYC).", "HSE06+SOC single point with band energies (12 atoms, 3×3×3 k-mesh, bands at 2 k-points): 71 s on 16 vCPUs (AMD EPYC).", "Together these used 33 vCPU-minutes."]}}